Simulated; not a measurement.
{"film": "amorphous In–Ga oxide (In:Ga = 1:5)", "defect": "two H in an oxygen vacancy", "method": "Plane-wave PAW DFT in VASP 6.6.1, with the potentials In_d, Ga_d_GW, Zn, O and H, at 450 eV, in a periodic amorphous cell of about 72 metal atoms, made self-consistent at the one k-point (¼, ¼, ¼). Each run begins with a rough one in PBEsol, which in a charged cell gives a BRMIX warning, as it starts from neutral atoms. Every run is a single point at a structure that r²SCAN relaxed in our DFT code, in a cell that a learned potential had quenched. A defect's structure is a minimum from a search about one site. It needn't be the lowest there, nor its charge the stable one. The cell has one defect for about 100 O, and a uniform background cancels any charge. Its O are matched to the perfect film's by the least movement, which also names any vacant site, and a distance from the defect is from the nearest of that site and its H. r²SCAN and LAK are meta-GGAs, and HSE06 is a screened hybrid. A quadrupole coupling, as NMR sees it, is C_Q = eQV_zz/h, where V_zz is the largest principal value in size of the electric field gradient at the nucleus, with the atoms at rest and no spin. η is that tensor's asymmetry, from 0 to 1, and near 1 the sign of C_Q means little. Q is 2.85783 for ²H, −25.58 for ¹⁷O, 772 for ¹¹⁵In, 107 for ⁷¹Ga and 122 for ⁶⁷Zn, in mb (Pyykkö, Mol. Phys. 116, 1328, 2018), the last good to 8%. The cores are frozen, so their polarisation is left out. The atoms described are any H, any hydroxyl's O, the nearest metal to any H on metal and, where electrons are trapped, the nearby metal or pair of metals whose spheres gain most s electrons in r²SCAN. Beside an H, those must also match the metals that hold the electrons in our DFT code. If that leaves no O or no metal, the most changed one is added, which is that within 4 Å whose 1s level the defect moves most, up or down. In, Ga and Zn count as bonded to O within 2.65, 2.35 and 2.5 Å, and to H within 2.45, 2.2 and 2.25, and H to O within 1.3.", "film's_making": "The film is modelled by 8 cubic, periodic and stoichiometric cells of 180 atoms, with no surface and no hydrogen of their own. A learned potential cooled each from a melt, at 10 K/ps from 1,900 to 700 K, at no pressure. r²SCAN relaxed the cells to zero pressure, though a cube keeps a shear stress of about 1 GPa, and aged them: it put a vacancy (neutral, and +2) or a proton at each O, or a hydride beside each metal atom, relaxed, undid that and relaxed again, and kept any form that was over 0.04 eV lower with no O–O or metal–metal bond. A wider search can still find lower ones. A sputtered or ALD film isn't made so, and its structure may differ.", "known_errors": "Against PySCF's r²SCAN with all electrons in 11 small molecules, the gradients at In, Ga and Zn were on average 10 to 12% too small with the usual potentials, and 2 to 4% with semicore ones, which free the next s and p shells. With either they were about 4% too small at O, and 3% too large at H. In four cells of amorphous InGaZnO₄, semicore potentials raised In's by 10%, Ga's by 9% and Zn's by 4%. No value here is corrected for that. In five defects' cells with the usual potentials, a cutoff of 600 eV or four k-points moved an element's in r²SCAN by under 1% on average. No larger cell was tried, and no second code has repeated a film.", "lab_check": "Against seven measured couplings of Zn, Ga and O in crystalline oxides and hydroxides, r²SCAN's median miss was 20%, which misses our bar of 15%, LAK's 20% and HSE06's 18%. r²SCAN's were 20 to 26% too small at three Ga, 43% at the one Zn, and up to 17% too large at three O. With semicore potentials, which we tried afterwards, its median miss was 18%. We found none at In or H, or in a film.", "series": "Quadrupole couplings: pairs of H in oxygen vacancies in amorphous In–Ga oxide (In:Ga = 1:5)", "cell": {"name": "cell 4, site 140, from a later search", "atoms_with_no_defect": "In12 Ga60 O108", "side_Å": 13.06, "film's_density_g/cm³": 5.5}, "charge": "+2", "hydrogen_is": "one H on metal and a hydroxyl", "metals_about_the_vacant_site_in_the_perfect_film": "Ga3", "atoms_within_4_Å_of_the_defect_or_described_below,_by_their_numbers_in_this_cell,_xyz_in_Å": "the vacant site: -5.38 -4.59 -1.17; H 179: 0.00 0.00 0.00; H 180: -2.95 -1.48 -2.50; O 159: -1.99 -1.56 -2.75; O 158: -6.19 -3.67 -0.60; O 82: -4.47 -1.73 -1.81; Ga 66: 1.60 -0.65 -0.19; Ga 23: -0.85 -0.57 -1.44; Ga 60: -5.17 -4.42 0.70; O 108: -5.15 -6.17 0.00; Ga 30: 6.53 -6.44 -1.27; Ga 40: -3.35 -2.26 -0.44; Ga 19: -6.06 -2.58 -2.10; Ga 46: -2.13 -1.15 -4.69; O 139: 2.07 0.83 0.93; O 164: -2.29 -0.76 -0.19; O 117: 0.77 -1.50 -1.73; O 157: -3.28 0.65 -3.67; O 76: -5.58 -6.40 -2.81; Ga 59: -1.65 -3.55 -2.94; O 106: -4.22 -1.69 -4.65; Ga 34: -4.88 -0.23 -3.68; O 91: -0.61 1.09 -2.28; Ga 37: 0.84 2.01 1.58; O 127: -2.01 -3.48 -0.85; O 131: 1.42 -2.23 0.86; O 172: -3.38 -4.14 -3.23; O 92: 4.96 -5.43 -1.10; Ga 15: -2.38 -0.09 1.54; Ga 47: 4.97 -3.65 -0.45; O 81: -0.26 2.91 0.41; Ga 27: -3.81 -5.98 -3.31; O 86: -6.33 -3.29 -3.79; O 140: -1.25 -1.15 2.57; O 151: -4.04 -3.00 1.10; Ga 48: -0.37 2.75 -1.42; O 133: -1.64 -2.97 -4.91; Ga 29: 0.24 -2.17 2.29; Ga 42: -3.41 6.27 -0.04; O 155: -2.80 -6.42 -1.70; O 154: -0.20 1.36 2.95; O 137: -2.32 1.71 1.55; O 147: -6.29 -4.76 2.06; O 144: 5.15 -2.36 -1.78; O 74: 3.26 -0.34 -0.99; Ga 62: -4.63 -3.65 -4.66; O 101: -0.28 -0.53 -4.60; O 161: -2.72 -5.51 1.17; O 123: -6.19 0.25 -2.37; O 130: 1.27 3.22 -1.94; O 99: -4.69 -5.50 -4.97; O 96: -2.67 -0.63 -6.39", "about_this_form": ["The perfect film here is a lower form of the cell, to which the search for this defect led."], "nuclei": [{"nucleus": "²H of atom 179", "is": "an H on metal", "neighbours_(and_how_many_O_each_metal_has)": "Ga at 1.74 Å (4 O), Ga at 1.77 Å (4 O); nearest O at 2.41 and 2.42 Å", "C_Q_MHz": {"r²SCAN": -0.04, "LAK": -0.042, "HSE06": -0.041}, "η": {"r²SCAN": 0.88, "LAK": 0.89, "HSE06": 0.87}}, {"nucleus": "²H of atom 180", "is": "a hydroxyl's H", "neighbours_(and_how_many_O_each_metal_has)": "nearest O at 0.998 and 1.68 Å; its O has Ga at 1.99 Å (5 O), Ga at 1.99 Å (4 O), Ga at 2.03 Å (5 O)", "C_Q_MHz": {"r²SCAN": 0.19, "LAK": 0.188, "HSE06": 0.191}, "η": {"r²SCAN": 0.14, "LAK": 0.15, "HSE06": 0.14}}, {"nucleus": "¹⁷O of atom 159", "is": "a hydroxyl's O", "neighbours_(and_how_many_O_each_metal_has)": "Ga at 1.99 Å (5 O), Ga at 1.99 Å (4 O), Ga at 2.03 Å (5 O); H at 0.998 Å", "from_the_defect_Å": 1.0, "in_the_perfect_film": "Ga at 1.81 Å (4 O), Ga at 1.91 Å (5 O), Ga at 1.91 Å (6 O)", "moved_from_there_Å": 0.11, "in_the_perfect_film_in_r²SCAN": {"C_Q_MHz": 4.18, "η": 0.59}, "C_Q_MHz": {"r²SCAN": -4.08, "LAK": -4.41, "HSE06": -4.04}, "η": {"r²SCAN": 0.52, "LAK": 0.47, "HSE06": 0.54}}, {"nucleus": "⁷¹Ga of atom 66", "is": "the nearest metal to an H on metal", "neighbours": "O at 1.87, 1.91, 1.91 and 1.95 Å; H at 1.74 Å; nearest metal Ga at 2.76 Å", "from_the_defect_Å": 1.74, "in_the_perfect_film": "O at 1.83, 1.84, 1.85 and 1.86 Å; nearest metal In at 3.10 Å", "moved_from_there_Å": 0.28, "in_the_perfect_film_in_r²SCAN": {"C_Q_MHz": 17.7, "η": 0.9}, "C_Q_MHz": {"r²SCAN": 18.5, "LAK": 18.4, "HSE06": 19.1}, "η": {"r²SCAN": 0.34, "LAK": 0.34, "HSE06": 0.35}}], "other_atoms_within_4_Å": {"columns": "the atom (and its neighbours), its distance from the defect in Å, C_Q in MHz in the perfect film in r²SCAN, the same here in r²SCAN, LAK and HSE06, and η here in r²SCAN", "rows": ["O 158 (Ga3) 1.35 2.72 4.92 4.59 5.11 0.18", "O 82 (Ga2, was Ga3) 1.68 7.04 5.92 5.54 6.12 0.84", "Ga 23 (4 O and 1 H, was 4 O) 1.77 -15.5 -8.8 -8.8 -9.2 0.36", "Ga 60 (4 O) 1.90 12.4 18.0 18.2 18.5 0.44", "O 108 (Ga3) 1.98 5.26 5.90 5.59 6.08 0.25", "Ga 30 (4 O, was 5 O) 2.18 7.0 -13.8 -13.7 -14.2 0.30", "Ga 40 (4 O) 2.23 -20.7 10.3 10.2 10.6 0.92", "Ga 19 (4 O, was 5 O) 2.31 -15.5 30.4 30.5 31.5 0.40", "Ga 46 (5 O, was 6 O) 2.36 -18.4 -16.7 -17.0 -17.1 0.41", "O 139 (InGa2) 2.41 5.51 4.45 4.08 4.68 0.70", "O 164 (Ga3) 2.42 6.12 5.73 5.29 5.97 0.37", "O 117 (Ga3) 2.42 6.86 5.45 5.06 5.64 0.57", "O 157 (InGa, was InGa2) 2.45 5.58 5.51 5.15 5.75 0.34", "O 76 (Ga3) 2.45 4.54 4.72 4.34 4.94 0.85", "Ga 59 (5 O) 2.49 -28.5 -34.4 -34.6 -36.0 0.33", "O 106 (Ga4) 2.51 -2.17 -2.69 -2.57 -2.78 0.08", "Ga 34 (4 O, was 5 O) 2.59 12.5 19.8 20.1 20.4 0.62", "O 91 (Ga3) 2.60 6.37 6.10 5.69 6.31 0.31", "Ga 37 (4 O) 2.69 -9.8 10.9 11.0 11.3 0.72", "O 127 (Ga3) 2.76 5.85 5.78 5.42 5.99 0.40", "O 131 (Ga3) 2.78 7.07 6.89 6.54 7.07 0.23", "O 172 (Ga3) 2.80 5.45 5.05 4.71 5.24 0.62", "O 92 (Ga3) 2.84 5.81 5.56 5.17 5.78 0.47", "Ga 15 (4 O) 2.84 14.1 -15.1 -15.2 -15.6 0.44", "Ga 47 (4 O, was 5 O) 2.95 24.8 22.9 23.1 23.5 0.84", "O 81 (Ga3) 2.95 6.91 7.13 6.75 7.29 0.25", "Ga 27 (5 O) 2.99 10.2 -7.6 -7.6 -8.0 0.41", "O 86 (InGa2) 3.07 4.90 5.53 5.12 5.82 0.35", "O 140 (InGa2) 3.08 6.75 6.74 6.37 6.92 0.46", "O 151 (Ga3) 3.08 6.20 6.35 5.99 6.52 0.06", "Ga 48 (4 O) 3.12 18.7 20.3 20.2 20.8 0.55", "O 133 (Ga3) 3.13 4.83 5.23 4.90 5.40 0.77", "Ga 29 (4 O) 3.16 -20.1 -20.1 -20.0 -20.8 0.84", "Ga 42 (4 O) 3.16 -9.4 17.7 17.6 18.3 0.54", "O 155 (Ga3) 3.21 4.64 4.19 3.83 4.41 0.56", "O 154 (Ga3) 3.26 5.46 5.27 5.02 5.37 0.50", "O 137 (InGa2) 3.28 5.16 5.30 5.04 5.42 0.62", "O 147 (InGa2) 3.36 5.45 5.07 4.78 5.27 0.31", "O 144 (Ga3, was InGa3) 3.42 2.44 4.87 4.53 5.09 0.09", "O 74 (InGa2) 3.43 5.38 5.55 5.05 5.81 0.29", "Ga 62 (5 O) 3.50 11.8 16.0 16.1 16.5 0.74", "O 101 (Ga3) 3.53 5.55 5.52 5.20 5.68 0.03", "O 161 (Ga3) 3.67 6.09 5.34 5.05 5.52 0.45", "O 123 (Ga3) 3.68 4.21 4.07 3.84 4.22 0.71", "O 130 (Ga2) 3.97 4.38 5.25 4.95 5.40 0.56", "O 99 (Ga3) 3.97 3.11 3.22 2.96 3.34 0.53", "O 96 (In2Ga2) 4.00 -2.27 -2.22 -2.16 -2.27 0.67"]}, "run_times": ["r²SCAN ground state, with core levels and field gradients, in VASP, 2 runs (180 to 181 atoms): 967 to 1,061 s each on 16 vCPUs (AMD EPYC).", "LAK ground state, with core levels and field gradients, in VASP (181 atoms): 1,951 s on 16 vCPUs (AMD EPYC).", "HSE06 ground state, with core levels and field gradients, in VASP (181 atoms): 2,866 s on 16 vCPUs (AMD EPYC)."]}